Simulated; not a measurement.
{"formula": "BaZrO3", "space_group": "Imma", "property": "electric field gradients and quadrupole couplings", "method": {"name": "r²SCAN", "program": "dft", "known_error": "In our tests on 74 crystals, 83 quadrupole couplings of various elements lay typically 10% from the measured ones, and within 25% four times in five, though small ones can be far off."}, "notes": ["The gradients are for atoms at rest. Vzz is the tensor's principal value of largest size. A coupling is the size of eQVzz/h, for the isotope's tabulated quadrupole moment Q (Stone, IAEA, INDC(NDS)-0833, 2021). A site's number counts its element's sites in the structure's order.", "The remaining notes are on the crystal's structure and ground state.", "The gap in r²SCAN is typically 20 to 30% too narrow, by our tests."], "values": {"sites": {"Ba": {"Vzz_1e21_V_per_m2": -0.157, "asymmetry": 0.52, "isotope": "137Ba", "quadrupole_coupling_size_MHz": 0.893, "highest_NQR_line_MHz": 0.466}, "Zr": {"Vzz_1e21_V_per_m2": 0.032, "asymmetry": 0.68, "isotope": "91Zr", "quadrupole_coupling_size_MHz": 0.135, "highest_NQR_line_MHz": 0.038}, "O1": {"Vzz_1e21_V_per_m2": -1.05, "asymmetry": 0.04, "Vzz_axis": "along b (towards a neighbouring Zr)", "isotope": "17O", "quadrupole_coupling_size_MHz": 0.652, "highest_NQR_line_MHz": 0.195}, "O2": {"Vzz_1e21_V_per_m2": -1.06, "asymmetry": 0.01, "Vzz_axis": "towards a neighbouring Zr", "isotope": "17O", "quadrupole_coupling_size_MHz": 0.655, "highest_NQR_line_MHz": 0.196}}}, "structure": {"cell": {"a": 5.946, "b": 8.408, "c": 5.947}, "sites": [["Ba", "4e", 0, 0.25, 0.5], ["Zr", "4a", 0, 0, 0], ["O", "4e", 0, 0.25, 0.0098], ["O", "8g", 0.25, 0.5049, 0.25]], "relaxed_in": "r²SCAN", "starting_structure": "a calculated one from the Open Quantum Materials Database"}, "ground_state": {"method": "r²SCAN", "program": "dft", "energy_above_hull_meV_per_atom": 0, "magnetic_order": "none"}, "notes_on_the_results": {"notes": ["By Löwdin's projections, O1's p orbital along the axis of Vzz holds 1.66 electrons, and the two across it 1.67 each on average; O2's p orbital along the axis of Vzz holds 1.66 electrons, and the two across it 1.67 each on average. These counts move charge from anions to cations, so they compare only between sites with like neighbours, and to about 0.03 electron. In our tests an imbalance of under 0.2 electron followed the gradient poorly.", "The remaining notes are on the crystal's structure and ground state.", "The crystal's relaxation began in space group Pnma with 20 atoms in the primitive cell, and ended within 0.03 Å of the higher symmetry of space group Imma."]}, "run_times": {"this_property": ["r²SCAN single point with electric field gradients (10 atoms, 300 k-points): 10 s on 4 vCPUs (AMD EPYC).", "r²SCAN single point (10 atoms, 300 k-points): 12 s on 4 vCPUs (AMD EPYC).", "Together these used 88 vCPU-seconds."]}}